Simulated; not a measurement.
{"formula": "SrMgSn2", "space_group": "Pnma", "property": "plasma frequency and Fermi velocity", "method": {"name": "r²SCAN", "program": "The DFT code and BoltzTraP2 26.3.1", "known_error": "In our tests on 28 metals, its plasma frequencies missed the measured ones by 13% in the median and were mostly too high, most of all in the magnets Fe and FeSn, at 1.7 and 2.6 times the measured."}, "notes": ["BoltzTraP2 interpolated the bands from 1380 irreducible k-points. The sums over the Fermi surface are at 300 K, without spin–orbit coupling. The plasma frequency is Drude's, unscreened. All electrons are taken to have one mean free path λ, which isn't calculated. Correlations that make electrons heavier are left out."], "structure": {"cell": {"a": 8.343, "b": 4.679, "c": 12.256}, "sites": [["Sr", "4c", 0.1491, 0.25, 0.1331], ["Mg", "4c", 0.0133, 0.25, 0.6431], ["Sn", "4c", 0.156, 0.25, 0.8495], ["Sn", "4c", 0.1704, 0.25, 0.4339]], "relaxed_in": "r²SCAN", "starting_structure": "a calculated one from the Alexandria database"}, "values": {"plasma_frequency_eV": 1.69, "rms_fermi_velocity_1e5_m_per_s": 4.1, "resistivity_times_mean_free_path_1e-16_ohm_m2": 78.0, "lowest_plasma_frequency_eV": 0.96, "highest_plasma_frequency_eV": 2.41, "resistivity_times_mean_free_path_along_best_axis_1e-16_ohm_m2": 43.5, "resistivity_times_mean_free_path_along_worst_axis_1e-16_ohm_m2": 194}, "ground_state": {"method": "r²SCAN", "program": "dft", "energy_above_hull_meV_per_atom": 69, "magnetic_order": "none"}, "notes_on_the_results": {"notes": ["The plasma frequency is 2.41 eV along b, 1.37 along a and 0.96 along c, with a root mean square of 1.69. On their own k-mesh, these sums have 0.20 states per eV and atom at the Fermi level.", "The resistivity times λ is 43.5 × 10⁻¹⁶ Ω m² along b, 97.2 along a and 194 along c, with a harmonic mean of 78.0."]}, "run_times": {"this_property": ["r²SCAN single point with band energies, 9 runs (16 atoms, 120 k-points): from 11 s (bands at 40 k-points) to 2.8 min (bands at 1,380 k-points) on 16 vCPUs, summing to 8.0 min.", "BoltzTraP2, band interpolation and Boltzmann transport, 5 runs (16 atoms, 7 bands): from 2 s (90 irreducible k-points) to 14 s (1,380 irreducible k-points) on 4 vCPUs (AMD EPYC), summing to 25 s.", "Together these used 2.2 vCPU-hours."]}}